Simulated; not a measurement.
{"material": "La3Sn4", "space_group": "Cmcm (63)", "method": "Plane-wave PAW DFT in our DFT code, on a perfect, fully ordered crystal, which may really be disordered, or stable only at another pressure or temperature. The main method, r²SCAN, relaxed it at 0 K within its space group, and searched its primitive cell for a lower electronic or magnetic state. Its Fermi surface is in r²SCAN, PBEsol, LAK (the meta-GGA of Lebeda, Aschebrock and Kümmel), HSE06 and r²SCAN with spin–orbit coupling, all from that structure and any moments, with no further search. Spin–orbit coupling is left out unless it's named. The interpolated bands were cut into sheets at a row of energies, for a thermal mean at 295 K, and Chambers's formula was summed over the electrons' semiclassical orbits on them, without magnetic breakdown. Except in any section on phonons, the scattering isn't calculated. Every state is assumed to have either the same mean free path λ or the same relaxation time, whose size then cancels from the weak-field Hall coefficient. In LAK and r²SCAN with spin–orbit coupling the sheets are the program's coarser ones, since the run with the usual ones failed. The Hall tensors for assumed scattering in LAK and r²SCAN with spin–orbit coupling, at 295 K, and any bands' parts of them, come instead from further runs, in which our own code summed the weak-field limit of Chambers's formula over the sheets' triangles, with no orbits. Those sheets were cut at the usual accuracy, though in LAK and r²SCAN with spin–orbit coupling without the program's optional refinement.", "definitions": "The Hall tensor R is that of E = (R B) × J, and is negative for electrons. Its mean is a third of its trace. The Hall density is 1/|eR|, from that mean, and counts the carriers only for a single round pocket. ρλ is the resistivity times an equal path, and its mean is that of the mean conductivity. The Hall mobility is the size of the mean R over the mean resistivity, so in an anisotropic metal it mixes directions. It's left out where the anisotropy is extreme, or puts it above the mobility for every choice of axes. The ballistic conductance is per area of the named plane. x lies along a, y in the plane of a and b, and z at right angles to both.", "tests": "Our tests, as shares of a Hall tensor's largest component (or of 0.5e-10 m³/C, if that is more), for assumed scattering: in the main method, finer meshes and sheets moved about 4,000 metals' tensors at 0 K by a median 0.3%, about one in 100 by over 10%, and the worst by 56%. Our own sum over the triangles stands in for the orbits where the usual sheets failed, where ρλ differs over tenfold between directions, or where the tensors at 0 and 295 K lie very far apart. In PBEsol, VASP with BoltzTraP2 repeated 131 cells of up to 8 atoms within a median 2.5% for equal paths and 5% for equal times, though a tenth were over about 20% off, and the worst 73%. The finer settings moved the mean transverse magnetoresistance at 100 T nm by a median 0.3% of itself and up to 20%, where it's over 0.001%. HSE06's k-mesh is twice as coarse as the others', and neither it nor the phonons' meshes were tested.", "lab_check": "Our Hall coefficients missed their lab check, which was fixed beforehand for equal paths. In 15 nonmagnetic compounds at room temperature, two of them silicides and none an aluminide, the main method's differed from the measured ones by a median 59%, with one sign wrong, and 5 of 14 elements' signs were wrong too. For equal times the compounds' differed by 57%, with no sign wrong. With the phonons' own scattering they differed by 39%, with no sign wrong, in the 14 that gave a value. Most of the measurements are of films or were read off figures, and three doubtful ones were left out. Other studies of three of our worst misses, which we looked for only afterwards, differ from those used by up to tenfold and lie nearer to ours, so these figures may overstate our errors up to twofold.", "series": ["The La–Sn system: Hall coefficients"], "doubts": ["Some of these results are doubtful; see the notes after them."], "with_the_phonons'_scattering": "Its phonons weren't calculated, so its stability is unchecked too.", "Hall_coefficient_at_295_K_for_assumed_scattering_1e-10_m3_C": {"r²SCAN": {"equal_mean_free_paths": {"field along a": 3.19, "field along b": 15.0, "field along c": 11.5, "mean": 9.9}, "equal_relaxation_times": {"field along a": 13.4, "field along b": 16.1, "field along c": 19.0, "mean": 16.2}}, "PBEsol": {"equal_mean_free_paths": {"field along a": 2.74, "field along b": 15.0, "field along c": 11.0, "mean": 9.58}, "equal_relaxation_times": {"field along a": 10.7, "field along b": 14.5, "field along c": 17.5, "mean": 14.3}}, "LAK": {"equal_mean_free_paths": {"field along a": 3.02, "field along b": 15.3, "field along c": 11.5, "mean": 9.95}, "equal_relaxation_times": {"field along a": 11.4, "field along b": 15.9, "field along c": 18.1, "mean": 15.1}}, "HSE06": {"equal_mean_free_paths": {"field along a": 2.12, "field along b": 15.7, "field along c": 11.4, "mean": 9.75}, "equal_relaxation_times": {"field along a": 11.0, "field along b": 15.9, "field along c": 17.9, "mean": 14.9}}, "r²SCAN with spin–orbit coupling": {"equal_mean_free_paths": {"field along a": 2.14, "field along b": 16.2, "field along c": 11.5, "mean": 9.95}, "equal_relaxation_times": {"field along a": 13.5, "field along b": 17.5, "field along c": 18.3, "mean": 16.4}}}, "its_mean_for_equal_paths": {"sign": "All 5 methods with a value have it positive, though they share that assumption.", "range_across_methods_1e-10_m3_C": 0.37, "as_percent_of_their_mean_size": 3.8}, "from_that_mean": {"r²SCAN": {"sign": "as of holes", "Hall_density_1e22_per_cm3": 0.63, "Hall_density_per_atom": 0.198, "Hall_mobility_for_each_nm_of_path_cm2_V_s": 2.57}, "PBEsol": {"sign": "as of holes", "Hall_density_1e22_per_cm3": 0.651, "Hall_density_per_atom": 0.204, "Hall_mobility_for_each_nm_of_path_cm2_V_s": 2.6}, "LAK": {"sign": "as of holes", "Hall_density_1e22_per_cm3": 0.627, "Hall_density_per_atom": 0.197, "Hall_mobility_for_each_nm_of_path_cm2_V_s": 2.65}, "HSE06": {"sign": "as of holes", "Hall_density_1e22_per_cm3": 0.64, "Hall_density_per_atom": 0.201, "Hall_mobility_for_each_nm_of_path_cm2_V_s": 2.58}, "r²SCAN with spin–orbit coupling": {"sign": "as of holes", "Hall_density_1e22_per_cm3": 0.627, "Hall_density_per_atom": 0.197, "Hall_mobility_for_each_nm_of_path_cm2_V_s": 2.52}}, "by_band_in_r²SCAN_for_equal_paths": {"about": "The bands near the Fermi level, upwards in energy, but for those with next to no part. Two that a screw axis sticks together on a face of the zone count as one.", "bands": [{"percent_of_the_conductivity": 0.0, "part_of_the_mean_Hall_coefficient_1e-10_m3_C": 0.036}, {"percent_of_the_conductivity": 22.6, "part_of_the_mean_Hall_coefficient_1e-10_m3_C": 7.93}, {"percent_of_the_conductivity": 77.1, "part_of_the_mean_Hall_coefficient_1e-10_m3_C": 2.39}, {"percent_of_the_conductivity": 0.3, "part_of_the_mean_Hall_coefficient_1e-10_m3_C": -0.455}]}, "magnetoresistance": {"about": "The rise of the resistivity in a field, in % and to no finer than 0.001, for equal paths. It depends only on the field times the path. A mean is over fields and currents along x, y and z. These values have no lab check.", "transverse_mean": {"r²SCAN": {"100 T nm": 2.1, "1000 T nm": 48.0}, "PBEsol": {"100 T nm": 2.4, "1000 T nm": 47.0}, "LAK": {"100 T nm": 2.1, "1000 T nm": 46.0}, "HSE06": {"100 T nm": 1.9, "1000 T nm": 45.0}, "r²SCAN with spin–orbit coupling": {"100 T nm": 2.8, "1000 T nm": 63.0}}, "longitudinal_mean": {"r²SCAN": {"100 T nm": 0.79, "1000 T nm": 9.4}, "PBEsol": {"100 T nm": 0.86, "1000 T nm": 11.0}, "LAK": {"100 T nm": 0.78, "1000 T nm": 9.1}, "HSE06": {"100 T nm": 0.74, "1000 T nm": 8.6}, "r²SCAN with spin–orbit coupling": {"100 T nm": 0.67, "1000 T nm": 7.8}}, "in_r²SCAN_at_100_T_nm": {"field along x": {"current along x": 0.92, "current along y": 2.8, "current along z": 2.1}, "field along y": {"current along x": 1.3, "current along y": 0.59, "current along z": 1.5}, "field along z": {"current along x": 2.2, "current along y": 2.6, "current along z": 0.86}}}, "Fermi_surface": {"r²SCAN": {"rho_lambda_1e-16_ohm_m2": {"along a": 34.4, "along b": 61.1, "along c": 30.9, "mean": 38.5}, "mean_speed_1e5_m_s": 4.2, "ballistic_conductance_1e15_S_m2": {"(001)": 0.226, "(100)": 0.207, "(010)": 0.148, "(110)": 0.205, "(101)": 0.211, "(011)": 0.176, "(111)": 0.205}}, "PBEsol": {"rho_lambda_1e-16_ohm_m2": {"along a": 33.2, "along b": 54.0, "along c": 30.4, "mean": 36.8}, "mean_speed_1e5_m_s": 3.84, "ballistic_conductance_1e15_S_m2": {"(001)": 0.231, "(100)": 0.215, "(010)": 0.164, "(110)": 0.213, "(101)": 0.219, "(011)": 0.186, "(111)": 0.214}}, "LAK": {"rho_lambda_1e-16_ohm_m2": {"along a": 34.3, "along b": 55.6, "along c": 30.6, "mean": 37.6}, "mean_speed_1e5_m_s": 4.4, "ballistic_conductance_1e15_S_m2": {"(001)": 0.23, "(100)": 0.21, "(010)": 0.16, "(110)": 0.208, "(101)": 0.213, "(011)": 0.182, "(111)": 0.209}}, "HSE06": {"rho_lambda_1e-16_ohm_m2": {"along a": 33.5, "along b": 54.9, "along c": 31.8, "mean": 37.8}, "mean_speed_1e5_m_s": 5.11, "ballistic_conductance_1e15_S_m2": {"(001)": 0.224, "(100)": 0.214, "(010)": 0.163, "(110)": 0.211, "(101)": 0.216, "(011)": 0.179, "(111)": 0.211}}, "r²SCAN with spin–orbit coupling": {"rho_lambda_1e-16_ohm_m2": {"along a": 34.0, "along b": 60.1, "along c": 33.5, "mean": 39.5}, "mean_speed_1e5_m_s": 4.06, "ballistic_conductance_1e15_S_m2": {"(001)": 0.212, "(100)": 0.206, "(010)": 0.149, "(110)": 0.203, "(101)": 0.209, "(011)": 0.17, "(111)": 0.204}}}, "at_0_K": {"Hall_coefficient_1e-10_m3_C": {"r²SCAN": {"equal_mean_free_paths": {"field along a": 3.59, "field along b": 15.6, "field along c": 11.7, "mean": 10.3}, "equal_relaxation_times": {"field along a": 13.2, "field along b": 16.2, "field along c": 19.0, "mean": 16.1}}}, "largest_change_of_a_component_with_finer_meshes_and_sheets_in_r²SCAN": {"equal_mean_free_paths": {"1e-10_m3_C": 0.022, "percent_of_the_largest_component": 0.1}, "equal_relaxation_times": {"1e-10_m3_C": 0.029, "percent_of_the_largest_component": 0.2}}}, "copper_calculated_likewise": {"Hall_coefficient_at_295_K_1e-10_m3_C": {"with_the_phonons'_scattering": {"r²SCAN": -0.399, "PBEsol": -0.389, "RPBE": -0.477}, "equal_mean_free_paths": {"r²SCAN": -0.357, "PBEsol": -0.358, "LAK": -0.35, "HSE06": -0.375}, "equal_relaxation_times": {"r²SCAN": -0.452, "PBEsol": -0.453, "LAK": -0.444, "HSE06": -0.472}}, "transverse_magnetoresistance_at_100_T_nm_percent": {"r²SCAN": 0.027, "PBEsol": 0.027, "LAK": 0.027, "HSE06": 0.028}}, "structure_in_r²SCAN": {"conventional_cell": {"lengths_A": [4.5832, 11.9747, 15.9969], "angles_deg": [90.0, 90.0, 90.0]}, "primitive_vectors_A": [[2.2916, -5.9873, 0.0], [2.2916, 5.9873, 0.0], [0.0, 0.0, 15.9969]], "fractional_sites": [["La", 0.9553, 0.0447, 0.25], ["La", 0.0447, 0.9553, 0.75], ["La", 0.6716, 0.3284, 0.097], ["La", 0.3284, 0.6716, 0.597], ["La", 0.6716, 0.3284, 0.403], ["La", 0.3284, 0.6716, 0.903], ["Sn", 0.0, 0.0, 0.0], ["Sn", 0.0, 0.0, 0.5], ["Sn", 0.2265, 0.7735, 0.25], ["Sn", 0.7735, 0.2265, 0.75], ["Sn", 0.6168, 0.3832, 0.6078], ["Sn", 0.3832, 0.6168, 0.1078], ["Sn", 0.6168, 0.3832, 0.8922], ["Sn", 0.3832, 0.6168, 0.3922]]}, "notes_on_the_results": {"doubts": ["In HSE06 the program warned of a possible lower state, with a gap or unpaired spins, though true metals can get that warning too. None was searched for."]}, "run_times": ["r²SCAN relaxation of the crystal, with a search for lower electronic states, in our DFT code (14 atoms): 222 s on 32 vCPUs (AMD EPYC).", "r²SCAN Fermi sheets at 295 K, with their orbits in a magnetic field, in our DFT code (14 atoms): 422 s on 16 vCPUs (AMD EPYC).", "r²SCAN Fermi sheets at 0 K, with their orbits in a magnetic field, in our DFT code, 2 runs (14 atoms): 98 to 219 s each on 16 vCPUs (AMD EPYC, Intel Xeon).", "PBEsol Fermi sheets at 295 K, with their orbits in a magnetic field, in our DFT code (14 atoms): 455 s on 16 vCPUs (Intel Xeon).", "LAK Fermi sheets at 295 K, with their orbits in a magnetic field, in our DFT code, in which at least one calculation stopped for want of memory: 219 s on 16 vCPUs (AMD EPYC).", "LAK Fermi sheets at 295 K, with their orbits in a magnetic field, in our DFT code (14 atoms): 136 s on 16 vCPUs (Intel Xeon).", "HSE06 Fermi sheets at 295 K, with their orbits in a magnetic field, in our DFT code (14 atoms): 322 s on 16 vCPUs (AMD EPYC).", "r²SCAN with spin–orbit coupling Fermi sheets at 295 K, with their orbits in a magnetic field, in our DFT code, in which at least one calculation stopped for want of memory: 1,579 s on 16 vCPUs (Intel Xeon).", "r²SCAN with spin–orbit coupling Fermi sheets at 295 K, with their orbits in a magnetic field, in our DFT code (14 atoms): 236 s on 16 vCPUs (Intel Xeon).", "LAK Fermi sheets at 295 K, for the sum over their triangles, in our DFT code (14 atoms): 161 s on 16 vCPUs (AMD EPYC).", "r²SCAN with spin–orbit coupling Fermi sheets at 295 K, for the sum over their triangles, in our DFT code (14 atoms): 386 s on 16 vCPUs (Intel Xeon)."]}